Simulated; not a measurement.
{"formula": "Nb12PtAu3", "space_group": "Pmmm", "property": "optical response and colour of a metal", "method": {"name": "r²SCAN", "program": "dft", "known_error": "In our tests on 21 metals, its reflectance near 633 nm missed the measured one by 4 percentage points in the median, but by 19 to 28 in copper, TiN and AuAl₂, and in an earlier test by 38 in VN."}, "notes": ["The spectrum is that of independent particles, without local fields or spin–orbit coupling. The free electrons' damping isn't calculated, but taken as 0.1 eV. The transitions between bands are smeared by 0.1 eV, and their lifetimes, which would smooth peaks and dips, are left out.", "A reflectance is a flat surface's at normal incidence, and the colour is that of its mirror reflection in daylight. They and ε are means over polarisations. The film is free-standing and has that mean ε, and the sunlight is AM1.5G. The sphere is far smaller than the wavelength, and a value for a range is a mean over photon energy.", "The lowest plasmon is taken as the first energy at which ε₁ rises through zero with an ε₂ under 2, or under 5 if that zero is sharp. The strongest peak of energy loss can lie far higher. Over 8 eV ε₁ often grazes zero, so the plasmon can be many eV wide, and another zero could have counted. Its energy hasn't been tested against measurement."], "structure": {"cell": {"a": 5.202, "b": 5.205, "c": 10.423}, "sites": [["Nb", "2i", 0.2536, 0, 0], ["Nb", "2j", 0.2503, 0, 0.5], ["Nb", "2r", 0, 0.5, 0.1215], ["Nb", "2r", 0, 0.5, 0.3735], ["Nb", "4v", 0.5, 0.2527, 0.248], ["Pt", "1f", 0.5, 0.5, 0], ["Au", "1h", 0.5, 0.5, 0.5], ["Au", "2q", 0, 0, 0.2492]], "relaxed_in": "r²SCAN", "starting_structure": "a guess, made by putting other elements into another crystal's structure, and relaxing or resizing it with learned potentials"}, "values": {"unscreened_plasma_energy_of_free_electrons_eV": 2.8, "least_unscreened_plasma_energy_over_polarisations_eV": 2.63, "polarisation_of_plasmon_and_onset": "none, as they are those of the mean ε", "lowest_plasmon_eV": 13.81, "interband_onset_eV": null, "reflectance_percent": {"450 nm": 65, "550 nm": 65, "633 nm": 65, "650 nm": 65}, "permittivity_at_633_nm": {"ε1": -6.4, "ε2": 32}, "interband_ε2": {"0.5 eV": 127, "0.75 eV": 95, "1 eV": 62, "1.25 eV": 46, "1.5 eV": 43, "2 eV": 32, "3 eV": 17, "5 eV": 9.4}, "plasmonic_quality_−ε1/ε2_at_633_nm": 0.2, "colour_CIELAB": {"L*": 84, "a*": -1, "b*": 0, "C*": 1}, "sunlight_absorbed_by_an_opaque_piece_percent": 32, "daylight_through_a_10_nm_film_percent": 13, "width_of_hyperbolic_range_eV": 0.0, "absorption_of_a_small_sphere_in_water_um2_per_um3": {"400 to 700 nm": 10, "700 to 1350 nm": 3.1}, "mean_interband_ε2_from_800_to_2500_nm": 71}, "ground_state": {"method": "r²SCAN", "program": "dft", "energy_above_hull_meV_per_atom": 9, "magnetic_order": "none"}, "notes_on_the_results": {"notes": ["The free electrons' plasma energy is 2.80 eV (2.9 along a, 2.9 along b and 2.6 along c). With the transitions between bands, the lowest plasmon lies at 13.81 eV, where the mean ε₁ rises through zero and ε₂, with the free electrons' part, is 1.6.", "The mean ε₂ of the transitions between bands is already over 1 at 0.3 eV, the lowest energy that is looked at, so no onset is given. A clear window, in which it stays under 1 just above the plasmon, is looked for only where the plasmon lies under 5 eV.", "The absorption of a small sphere of it in water has no strong, clear peak between 0.5 and 5 eV, but rises to 55 μm² per μm³ by 5 eV. The sphere's plasmon needs ε₁ near −3.5 and a small ε₂."]}, "run_times": {"this_property": ["r²SCAN single point with independent-particle optics (16 atoms, 216 k-points, 266 bands, k·p interpolation between the k-points): 4.6 min on 4 vCPUs (AMD EPYC)."]}}